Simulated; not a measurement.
{"formula": "CsNb6S8", "space_group": "P-3", "property": "orbital make-up of the electronic states", "method": {"name": "r²SCAN, with Löwdin's projections of the states", "program": "our DFT code", "known_error": "In our tests on 61 crystals, our DFT code and VASP agreed within 0.05 eV on a centre and 1 point on a share nine times in ten, but another choice of orbitals often changes a share by 10 to 60% of itself, and typically moves a centre by 0.1 eV, or by 0.3 for an early metal's d and 0.7 for a metal's p."}, "notes": ["Our DFT code projects the states on free atoms' orbitals, made orthogonal by Löwdin's method, and our own script averages over energy, so counts and shares are approximate.", "A shell's centre is the mean energy of the middle 80% of its filled states, over all its element's atoms, and its marks are the means around their 10% and 90% points. Its count includes its share of the bonds, so a formally empty shell has one too.", "Energies are from the Fermi level, and states are counted down to −17 eV. A shell may have gaps between its marks, so its centre is a mean and needn't be a level. Weight in a distant band can pull a mark far out, and the centre too.", "Densities of states are of both spins, and are converged to about 5%, except beside narrow peaks and in dips. Those at the Fermi level are averaged over about 0.1 eV, so beside a steep edge they take in its tail.", "The empty d shell of Cs isn't projected on, though those of Ca, Sr and Ba are. So the other atoms' figures take in part of that weight, and can read up to about a fifth higher than they would beside one of those three.", "The rest of the states lies in shells that aren't named, such as most elements' outer s, or in no orbital, as between the atoms. Most metals' empty p shells aren't projected on, so their neighbours' counts and shares take in part of that weight.", "These states are calculated without spin–orbit coupling, which would split Cs 5p."], "structure": {"cell": {"a": 9.819, "c": 3.396}, "sites": [["Cs", "1a", 0, 0, 0], ["Nb", "6g", 0.1084, 0.4857, 0.2489], ["S", "2d", "1/3", "2/3", 0.7493], ["S", "6g", 0.0606, 0.7088, 0.2534]], "relaxed_in": "r²SCAN", "starting_structure": "a calculated one from the Materials Project"}, "values": {"filled_shells": {"Cs 5p": {"electrons_per_atom": 5.9, "centre_eV": -9.74, "lower_mark_eV": -10.9, "upper_mark_eV": -8.2}, "Nb 4d": {"electrons_per_atom": 4.2, "centre_eV": -3.05, "lower_mark_eV": null, "upper_mark_eV": -0.5}, "S 3p": {"electrons_per_atom": 4.5, "centre_eV": -4.6, "lower_mark_eV": -6.5, "upper_mark_eV": -2.7}}, "states_at_the_fermi_level_per_eV_per_atom": 0.14, "mean_states_per_eV_per_atom_in_ranges_from_the_fermi_level": {"−1.5 to 0 eV": 0.47, "−0.3 to 0 eV": 0.26, "0 to 0.3 eV": 0.12, "0 to 1.5 eV": 0.33}, "shares_at_the_fermi_level_percent": {"Nb 4d": 79, "S 3p": 16, "the rest": 5}, "states_at_the_fermi_level_per_eV_per_atom_of_its_element": {"Nb 4d": 0.27, "S 3p": 0.042}}, "ground_state": {"method": "r²SCAN", "program": "our DFT code", "energy_above_hull_meV_per_atom": 0, "magnetic_order": "none"}, "notes_on_the_results": {"notes": ["Part of Nb 4d lies far down, among the s bands, which pull its lower mark down to −8.7 eV, so that isn't given as a value.", "Within 1.5 eV of the Fermi level the density of states, per eV and atom and averaged over about 0.1 eV, is highest (0.98) at +1.20 eV. It stays above half of that from +0.98 to +1.38 eV. Within 1.5 eV of the Fermi level it is lowest (0.11) at +0.60 eV."]}, "run_times": {"this_property": ["Our DFT code, r²SCAN single point with density of states (15 atoms, 176 k-points, 1,216-point k-mesh for the density of states): 30 s on 16 vCPUs (AMD EPYC)."]}}